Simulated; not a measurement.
{"formula": "Tl4GeS4", "space_group": "Cc", "property": "Seebeck coefficient against doping and temperature", "of": {"carriers": "electrons"}, "method": {"name": "Boltzmann equation at a constant relaxation time, on HSE06's bands with spin–orbit coupling, as our own script fitted them to its levels and r²SCAN's", "program": "The DFT code and BoltzTraP2 26.3.1", "known_error": "In our only tests with gaps over 1 eV in r²SCAN, on three oxides and TiCoSb, whose gaps reach 2.2 eV, it fell short of all 14 measured coefficients, typically by a third. Our checks add no k-points between the lines that a note describes, so a value can occasionally be off by several times what they show, above all where many bands cross near an edge, as in a supercell."}, "notes": ["Each mass is that of one parabolic band with as many electrons and the same conductivity or Seebeck coefficient.", "The values without an axis are for grains of all orientations side by side. In so low a symmetry the axes are the conductivity's principal ones, which are found anew at each doping and temperature.", "While one sign of carrier conducts, the coefficient depends on how the relaxation time changes with energy, and not on its length. The second set of values has scattering in proportion to the density of states, which in doped crystals missed measurements by more, nearly always falling short, and sometimes had the wrong sign.", "The highest power factor is sought among the dopings of 10¹⁷ to 10²¹ per cm³ that give the coefficient the carriers' own sign, and leave the Fermi level within 0.5 eV of the gap.", "Doping only moves the Fermi level in the static crystal's bands, which is crude at 10²¹ per cm³. Phonon drag and polarons are left out, and whether the crystal can be so doped or so heated isn't calculated.", "The remaining notes are on the crystal's structure and ground state.", "The gap in r²SCAN+rVV10 is typically 20 to 30% too narrow, by our tests.", "With spin–orbit coupling a gap in r²SCAN+rVV10 is usually too narrow, so it needn't be nearer the real one than the gap without."], "values": {"net_doping_per_cm3": [1e+18, 1e+19, 1e+20, 1e+21], "seebeck_coefficient_microvolt_per_K": {"300 K": [-561, -365, -187, -61], "600 K": [-669, -471, -278, -104], "900 K": [-716, -518, -321, -132]}, "seebeck_coefficient_with_scattering_by_density_of_states_microvolt_per_K": {"300 K": [-491, -295, -114, -31], "600 K": [-591, -394, -203, -60], "900 K": [-652, -454, -260, -91]}, "seebeck_coefficient_by_axis_microvolt_per_K": {"best conducting": {"300 K": [-543, -347, -169, -63], "600 K": [-683, -485, -290, -108], "900 K": [-725, -526, -329, -137]}, "second": {"300 K": [-585, -388, -205, -52], "600 K": [-649, -451, -259, -92], "900 K": [-700, -501, -305, -120]}, "third": {"300 K": [-562, -367, -193, -71], "600 K": [-682, -485, -292, -115], "900 K": [-729, -530, -334, -142]}}, "conductivity_over_relaxation_time_1e18_per_ohm_m_s": {"300 K": [0.027, 0.27, 2.6, 21], "600 K": [0.023, 0.23, 2.2, 18], "900 K": [0.019, 0.19, 1.9, 16]}, "conductivity_over_relaxation_time_by_axis_1e18_per_ohm_m_s": {"best conducting": {"300 K": [0.039, 0.38, 3.5, 29], "600 K": [0.029, 0.29, 2.9, 25], "900 K": [0.025, 0.25, 2.5, 22]}, "second": {"300 K": [0.029, 0.29, 3.0, 23], "600 K": [0.028, 0.28, 2.7, 19], "900 K": [0.022, 0.21, 2.1, 16]}, "third": {"300 K": [0.013, 0.13, 1.3, 12], "600 K": [0.012, 0.12, 1.2, 11], "900 K": [0.011, 0.11, 1.1, 9.6]}}, "fermi_level_above_the_conduction_band_bottom_eV": {"300 K": [-0.1, -0.04, 0.03, 0.16], "600 K": [-0.27, -0.15, -0.02, 0.15], "900 K": [-0.46, -0.28, -0.1, 0.12]}, "conductivity_mass_in_electron_masses": {"300 K": [1.0, 1.0, 1.1, 1.3], "600 K": [1.2, 1.2, 1.3, 1.5], "900 K": [1.5, 1.5, 1.5, 1.8]}, "seebeck_mass_in_electron_masses": {"300 K": [1.7, 1.7, 1.8, 2.1], "600 K": [1.9, 1.9, 2.0, 1.9], "900 K": [1.9, 1.9, 1.9, 1.7]}, "highest_power_factor_over_relaxation_time_1e10_W_per_m_K2_s": {"300 K": 12, "600 K": 24, "900 K": 31}, "doping_at_that_power_factor_per_cm3": {"300 K": 4e+20, "600 K": 4e+20, "900 K": 6e+20}, "seebeck_coefficient_at_that_power_factor_microvolt_per_K": {"300 K": -109, "600 K": -162, "900 K": -178}, "gap_of_these_bands_eV": 2.11}, "structure": {"cell": {"a": 12.585, "b": 11.177, "c": 7.548, "beta": 112.21}, "sites": [["Tl", "4a", 0, 0.007, 0], ["Tl", "4a", 0.0919, 0.2939, 0.9849], ["Tl", "4a", 0.1627, 0.3714, 0.5048], ["Tl", "4a", 0.2978, 0.1136, 0.4102], ["Ge", "4a", 0.3719, 0.2121, 0.9559], ["S", "4a", 0.2009, 0.1444, 0.7662], ["S", "4a", 0.3459, 0.3602, 0.1311], ["S", "4a", 0.4582, 0.2812, 0.7704], ["S", "4a", 0.4701, 0.0606, 0.1367]], "relaxed_in": "r²SCAN+rVV10", "starting_structure": "a measured one from the Crystallography Open Database"}, "ground_state": {"method": "r²SCAN+rVV10", "program": "dft", "energy_above_hull_meV_per_atom": 0, "magnetic_order": "none"}, "notes_on_the_results": {"notes": ["The bands are r²SCAN's, corrected by a fit to HSE06's own levels at 36 k-points. Near the edges the fit misses a point that is left out of it by about 6 meV, on average.", "The bands have a gap of 2.11 eV, against a gap of 1.77 eV in r²SCAN with spin–orbit coupling.", "Within 0.3 eV of their bottom, the conduction bands have minima at a point near k = (0.42, 0.04, −0.28) (2 valleys, in one spin–orbit branch), at a point near k = (0.37, 0, −0.3) (2 valleys, in one spin–orbit branch, 0.07 eV higher), at a point near k = (0.17, 0, 0.35) (2 valleys, in one spin–orbit branch, 0.08 eV higher), at a point near k = (0.5, 0, −0.32) (2 valleys, in one spin–orbit branch, 0.09 eV higher) and further off at other points. Here k is in the reciprocal axes of the conventional cell. Valleys with a barrier of under 15 meV between them count as one. Where the coupling parts the spins, a valley that is named for a point may lie beside it. Where two bands cross, the interpolation can make the crossing look like a valley.", "The sums count the calculated bands' states within 1.2 eV of the band edges, with BoltzTraP2's limit on the Fermi function's argument (fd._FD_XMAX) set to 60. For the second set, our script finds the mean squared velocity at each energy in bins of 0.005 meV, on up to eight randomly shifted k-meshes.", "BoltzTraP2 interpolated the bands from 1,046 k-points that symmetry leaves distinct, and misses further points near the edges by about 2 meV. The crystal's lattice planes lie up to 8.1 Å apart, so each k-point near a band edge was put on a line of 16 across the zone, at right angles to those planes. As a check, the sums were repeated with lines of half as many, with other random shifts. That changes the given tables of Seebeck coefficients and conductivities by 1% or less, with a coefficient's size taken as at least 86 μV/K and at most 500."]}, "run_times": {"this_property": ["r²SCAN single point (18 atoms, 24 k-points): 16 s on 4 vCPUs (AMD EPYC).", "r²SCAN single point (18 atoms, 80 k-points): 13 s on 16 vCPUs (AMD EPYC).", "r²SCAN single point with band energies, 3 runs (18 atoms, 24 k-points): from 12 s (bands at 30 k-points) to 21 s (bands at 64 k-points) on 16 vCPUs (AMD EPYC), summing to 53 s.", "r²SCAN single point with band energies (18 atoms, 24 k-points, bands at 15 k-points): 36 s on 4 vCPUs (AMD EPYC).", "r²SCAN+SOC single point with band energies, 10 runs (18 atoms, 24 k-points): from 43 s (bands at 6 k-points) to 3.0 min (bands at 63 k-points) on 16 vCPUs (Intel Xeon), summing to 20 min.", "Gaussian-process model of a hybrid's correction to the bands, 3 runs: 3 to 4 s each on 4 vCPUs (Intel Xeon), summing to 11 s.", "HSE06+SOC single point with band energies, 4 runs (18 atoms, 12 k-points, light settings): from 4.9 min (bands at 6 k-points) to 8.1 min (bands at 9 k-points) on 32 vCPUs (Intel Xeon), summing to 26 min.", "r²SCAN+SOC single point with band energies, 9 runs (18 atoms, 24 k-points): from 2.4 min to 8.1 min (both of those: bands at 79 k-points) on 16 vCPUs (Intel Xeon), summing to 35 min.", "BoltzTraP2, band interpolation and Boltzmann transport, 2 runs (18 atoms, 28 bands): 25 s (865 irreducible k-points) and 33 s (1,046 irreducible k-points) on 4 vCPUs (AMD EPYC).", "BoltzTraP2, band interpolation and search for valleys (18 atoms, 28 bands, 338 irreducible k-points): 4 s on 4 vCPUs (AMD EPYC).", "Together these used 29 vCPU-hours."]}}